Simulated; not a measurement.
{"formula": "Cu3SbS3", "space_group": "P2_1/c", "property": "electric field gradients and quadrupole couplings", "method": {"name": "r²SCAN", "program": "dft", "known_error": "In our tests on 74 crystals, 83 quadrupole couplings of various elements lay typically 10% from the measured ones, and within 25% four times in five, though small ones can be far off."}, "notes": ["The gradients are for atoms at rest. Vzz is the tensor's principal value of largest size. A coupling is the size of eQVzz/h, for the isotope's tabulated quadrupole moment Q (Stone, IAEA, INDC(NDS)-0833, 2021). A site's number counts its element's sites in the structure's order.", "Spin–orbit coupling is left out, which can move the gradients at and beside Sb. In our tests it moved some heavy elements' by next to nothing, and Bi's in Bi₂Se₃ by over half.", "The remaining notes are on the crystal's structure and ground state.", "r²SCAN puts Cu's and Ag's filled d levels too high, so such a compound's gap is typically 0.6 to 1.1 eV too narrow, and can close."], "caution": "Some of these results are doubtful; see the notes after them.", "values": {"sites": {"Cu1": {"Vzz_1e21_V_per_m2": 7.88, "asymmetry": 0.27, "Vzz_axis": "at 89° to its shortest bond (to S)", "isotope": "63Cu", "quadrupole_coupling_size_MHz": 41.9, "highest_NQR_line_MHz": 21.2}, "Cu2": {"Vzz_1e21_V_per_m2": 7.95, "asymmetry": 0.11, "Vzz_axis": "at 86° to its shortest bond (to S)", "isotope": "63Cu", "quadrupole_coupling_size_MHz": 42.3, "highest_NQR_line_MHz": 21.2}, "Cu3": {"Vzz_1e21_V_per_m2": 7.03, "asymmetry": 0.09, "Vzz_axis": "at 73° to its shortest bond (to S)", "isotope": "63Cu", "quadrupole_coupling_size_MHz": 37.4, "highest_NQR_line_MHz": 18.7}, "Cu4": {"Vzz_1e21_V_per_m2": 8.75, "asymmetry": 0.12, "Vzz_axis": "at 79° to its shortest bond (to S)", "isotope": "63Cu", "quadrupole_coupling_size_MHz": 46.5, "highest_NQR_line_MHz": 23.3}, "Cu5": {"Vzz_1e21_V_per_m2": 7.46, "asymmetry": 0.21, "Vzz_axis": "at 83° to its shortest bond (to S)", "isotope": "63Cu", "quadrupole_coupling_size_MHz": 39.7, "highest_NQR_line_MHz": 20.0}, "Cu6": {"Vzz_1e21_V_per_m2": 8.55, "asymmetry": 0.11, "Vzz_axis": "at 86° to its shortest bond (to S)", "isotope": "63Cu", "quadrupole_coupling_size_MHz": 45.5, "highest_NQR_line_MHz": 22.8}, "Sb1": {"Vzz_1e21_V_per_m2": -24.7, "asymmetry": 0.16, "isotope": "121Sb", "quadrupole_coupling_size_MHz": 324, "highest_NQR_line_MHz": 96.8}, "Sb2": {"Vzz_1e21_V_per_m2": -24.5, "asymmetry": 0.09, "isotope": "121Sb", "quadrupole_coupling_size_MHz": 321, "highest_NQR_line_MHz": 96.2}, "S1": {"Vzz_1e21_V_per_m2": 7.51, "asymmetry": 0.23, "isotope": "33S", "quadrupole_coupling_size_MHz": 12.6, "highest_NQR_line_MHz": 6.36}, "S2": {"Vzz_1e21_V_per_m2": 8.34, "asymmetry": 0.57, "isotope": "33S", "quadrupole_coupling_size_MHz": 14.0, "highest_NQR_line_MHz": 7.36}, "S3": {"Vzz_1e21_V_per_m2": 9.31, "asymmetry": 0.67, "isotope": "33S", "quadrupole_coupling_size_MHz": 15.6, "highest_NQR_line_MHz": 8.38}, "S4": {"Vzz_1e21_V_per_m2": 7.79, "asymmetry": 0.28, "isotope": "33S", "quadrupole_coupling_size_MHz": 13.1, "highest_NQR_line_MHz": 6.62}, "S5": {"Vzz_1e21_V_per_m2": 9.87, "asymmetry": 0.91, "isotope": "33S", "quadrupole_coupling_size_MHz": 16.6, "highest_NQR_line_MHz": 9.36}, "S6": {"Vzz_1e21_V_per_m2": 7.61, "asymmetry": 0.4, "isotope": "33S", "quadrupole_coupling_size_MHz": 12.8, "highest_NQR_line_MHz": 6.56}}}, "structure": {"cell": {"a": 7.771, "b": 10.202, "c": 13.441, "beta": 90.21}, "sites": [["Cu", "4e", 0.0541, 0.0477, 0.14], ["Cu", "4e", 0.1556, 0.5933, 0.7979], ["Cu", "4e", 0.2243, 0.1029, 0.575], ["Cu", "4e", 0.3046, 0.6064, 0.3273], ["Cu", "4e", 0.3388, 0.1038, 0.0474], ["Cu", "4e", 0.4376, 0.5339, 0.9006], ["Sb", "4e", 0.2138, 0.7466, 0.0546], ["Sb", "4e", 0.2867, 0.2425, 0.8028], ["S", "4e", 0.0568, 0.2365, 0.6713], ["S", "4e", 0.1807, 0.0741, 0.41], ["S", "4e", 0.1832, 0.0644, 0.9098], ["S", "4e", 0.3097, 0.5669, 0.6584], ["S", "4e", 0.3294, 0.5709, 0.1634], ["S", "4e", 0.4477, 0.7529, 0.9264]], "relaxed_in": "r²SCAN", "starting_structure": "a calculated one from the Materials Project"}, "ground_state": {"method": "r²SCAN", "program": "dft", "energy_above_hull_meV_per_atom": 44, "magnetic_order": "none"}, "notes_on_the_results": {"notes": ["By Löwdin's projections, Cu2's d orbitals hold 9.80 electrons, and dxy + dx²−y² − (dxz + dyz)/2 − dz² is −0.04, with z along the axis of Vzz; Cu4's d orbitals hold 9.80 electrons, and dxy + dx²−y² − (dxz + dyz)/2 − dz² is −0.04, with z along the axis of Vzz; Cu6's d orbitals hold 9.80 electrons, and dxy + dx²−y² − (dxz + dyz)/2 − dz² is −0.04, with z along the axis of Vzz. These counts move charge from anions to cations, so they compare only between sites with like neighbours, and to about 0.03 electron. A positive imbalance makes Vzz more positive, but uneven p orbitals, which aren't counted, often outweigh it.", "Where the asymmetry is near 1, Vzz's sign and axis say little."]}, "run_times": {"this_property": ["r²SCAN single point with electric field gradients (56 atoms, 40 k-points): 80 s on 16 vCPUs (AMD EPYC).", "r²SCAN single point (56 atoms, 40 k-points): 2.0 min on 16 vCPUs (AMD EPYC).", "Together these used 54 vCPU-minutes."]}}